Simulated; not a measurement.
{"formula": "SrCaSn", "space_group": "Pnma", "property": "Bader charges", "method": {"name": "r²SCAN, with Bader's analysis of the density", "program": "our DFT code", "known_error": "In our tests on over 100 crystals, our DFT code's and VASP's mean charges of an element differed by 0.01 e in the median, and by about 0.3 e at most, in perchlorates, where our DFT code's match a calculation with all the electrons."}, "notes": ["A Bader charge is not an oxidation state: in a salt it's usually smaller, and in an alloy it also counts how the atoms share the space.", "Our own script averages the atoms' charges, and gives any maximum of the density on a bond between two like atoms of a non-metal or metalloid to those atoms.", "The values leave out spin–orbit coupling."], "values": {"mean_charges_e": {"Sr": 1.32, "Ca": 1.3, "Sn": -2.62}, "mean_basin_volumes_Å3": {"Sr": 24.0, "Ca": 17.1, "Sn": 63.9}}, "structure": {"cell": {"a": 8.455, "b": 5.17, "c": 9.608}, "sites": [["Sr", "4c", 0.0211, 0.25, 0.182], ["Ca", "4c", 0.1488, 0.25, 0.5714], ["Sn", "4c", 0.2653, 0.25, 0.8916]], "relaxed_in": "r²SCAN", "starting_structure": "a measured one from the Crystallography Open Database"}, "ground_state": {"method": "r²SCAN", "program": "our DFT code", "energy_above_hull_meV_per_atom": 0, "magnetic_order": "none"}, "notes_on_the_results": {"notes": ["The remaining notes are on the crystal's structure and ground state.", "At its size, the gap in r²SCAN is typically 20 to 40% too narrow, by our tests, and can be under half the real one."]}, "run_times": {"this_property": ["Our DFT code, r²SCAN single point with Bader charges (12 atoms, 90 k-points): 15 s on 4 vCPUs (AMD EPYC)."]}}